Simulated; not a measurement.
{"formula": "BaGd2Se4", "space_group": "Pnma", "property": "phonon spectrum", "method": {"name": "harmonic phonons by finite displacements in r²SCAN+rVV10", "program": "The DFT code for the forces and phonopy 4.13 for the interpolation, with our own scripts for the force constants and sums", "known_error": "In our tests of r²SCAN on magnetic insulators, mostly with a U, the highest optical frequency at Γ, without any longitudinal shift, was typically 1% from the measured one and at worst 35% (17 crystals), and the entropy, which lacks the spins' part, up to 22% too low (4)."}, "notes": ["The force constants are from frozen waves at 8 distinct wavevectors, on a superlattice that is at least 8 Å across.", "Its magnetic state has less symmetry than its space group, as has any distortion that comes with it, which can split modes, and where it makes two kinds of one named point, the softer is listed.", "The LO–TO splitting is from Born charges and ε∞ found by perturbation theory with PBEsol, on the crystal as relaxed in PBEsol, so the longitudinal modes and the highest frequency are less sure than the rest.", "The optical frequencies at Γ are without the shift of the longitudinal modes.", "On a superlattice under 10 Å across the displacements may be off by 5% or more, since it has few of the long waves on which they rest.", "The sums over the modes are given whether or not the crystal survives to each temperature, and leave out anharmonicity, thermal expansion and the spins' part.", "The forces are those of its calculated ferrimagnetic order at 0 K.", "An instability between the calculated wavevectors could be missed, as could a weak one to a uniform strain.", "The Debye temperature is that of a Debye spectrum with the same mean frequency, and can lie far from the usual one, which rests on the sound waves.", "The dispersion's lines are in the reciprocal axes of the conventional cell, and run from Γ up to the wave that doubles the primitive cell. A point with * is interpolated, which is least sure for the lowest branches, and can make a real mode imaginary. At ζ = 0 the longitudinal modes have their shift for that direction. On a superlattice under 10 Å across, a low mode with * can be off by half or more, as one was in our test of HfVGe. The moments make some equivalent directions unlike. Each line is only one of those, and its indices don't say which.", "Wavevectors q are in the reciprocal axes of the conventional cell.", "The remaining notes are on the crystal's structure and ground state.", "The gap in r²SCAN+rVV10 is typically 20 to 30% too narrow, by our tests.", "r²SCAN+rVV10 can choose the wrong magnetic order, or give one to a crystal that really has none."], "caution": "The crystal's structure or ground state is in some doubt; see the notes after the results.", "structure": {"cell": {"a": 12.75, "b": 4.224, "c": 15.203}, "sites": [["Ba", "4c", 0.2423, 0.25, 0.1632], ["Gd", "4c", 0.0682, 0.25, 0.3917], ["Gd", "4c", 0.0786, 0.25, 0.8993], ["Se", "4c", 0.0838, 0.25, 0.5786], ["Se", "4c", 0.2921, 0.25, 0.8326], ["Se", "4c", 0.3713, 0.25, 0.5245], ["Se", "4c", 0.4782, 0.25, 0.283]], "relaxed_in": "r²SCAN+rVV10", "starting_structure": "a calculated one from the Materials Project"}, "values": {"has_imaginary_modes": false, "highest_frequency_cm-1": 214, "optical_frequencies_at_gamma_cm-1": [33, 39, 40, 43, 45, 45, 46, 51, 53, 57, 57, 60, 60, 61, 65, 68, 70, 71, 72, 75, 77, 77, 82, 88, 88, 91, 93, 96, 97, 98, 99, 105, 108, 110, 111, 112, 115, 122, 124, 126, 126, 130, 130, 130, 131, 131, 133, 133, 133, 134, 135, 137, 137, 138, 138, 140, 140, 141, 142, 142, 143, 144, 145, 151, 152, 158, 159, 160, 163, 165, 174, 174, 175, 181, 182, 189, 189, 199, 200, 202, 208], "highest_longitudinal_frequency_at_gamma_cm-1": 212, "frequencies_at_zone_boundary_cm-1": {"q = (0, 0, 1/2)": [20, 20, 25, 25, 42, 42, 47, 47, 47, 47, 50, 50, 54, 54, 55, 56, 58, 58, 71, 71, 72, 72, 76, 76, 80, 80, 87, 87, 91, 91, 95, 95, 103, 103, 107, 107, 112, 112, 115, 115, 125, 125, 126, 126, 130, 130, 131, 131, 133, 133, 134, 134, 134, 134, 137, 137, 138, 138, 140, 140, 141, 141, 142, 142, 144, 144, 155, 155, 161, 161, 162, 162, 172, 172, 181, 181, 184, 184, 192, 192, 199, 199, 214, 214], "q = (1/2, 0, 0)": [24, 24, 27, 27, 41, 41, 43, 43, 47, 47, 50, 50, 51, 51, 60, 60, 65, 65, 70, 70, 73, 73, 75, 75, 81, 81, 87, 87, 90, 90, 92, 92, 95, 95, 108, 108, 111, 111, 117, 117, 125, 125, 128, 128, 128, 128, 131, 131, 132, 132, 133, 133, 135, 135, 137, 137, 140, 140, 141, 141, 142, 142, 144, 144, 147, 147, 157, 157, 160, 160, 162, 162, 169, 169, 172, 172, 190, 190, 192, 192, 202, 202, 206, 206], "q = (1/2, 0, 1/2)": [32, 32, 34, 34, 34, 34, 37, 37, 52, 52, 55, 55, 57, 57, 58, 58, 60, 60, 66, 66, 73, 73, 75, 75, 75, 75, 80, 80, 90, 90, 93, 93, 105, 105, 108, 108, 114, 114, 114, 114, 125, 125, 128, 128, 128, 128, 132, 132, 132, 132, 132, 132, 136, 136, 136, 136, 140, 140, 142, 142, 142, 142, 144, 144, 152, 153, 154, 154, 160, 160, 161, 161, 171, 171, 172, 172, 189, 189, 191, 191, 205, 205, 208, 208], "q = (1/2, 1/2, 0)": [59, 59, 59, 59, 65, 65, 65, 65, 70, 70, 70, 70, 74, 74, 74, 74, 75, 75, 75, 75, 83, 83, 83, 83, 90, 90, 90, 90, 92, 92, 92, 92, 110, 110, 110, 110, 117, 117, 117, 117, 125, 125, 125, 125, 133, 133, 133, 133, 137, 137, 137, 137, 145, 145, 145, 145, 148, 148, 148, 148, 151, 151, 151, 151, 154, 154, 154, 154, 161, 161, 161, 161, 167, 167, 167, 167, 170, 170, 170, 170, 184, 184, 184, 184], "q = (0, 1/2, 0)": [60, 60, 61, 61, 64, 64, 65, 65, 68, 68, 69, 69, 72, 72, 73, 73, 75, 75, 76, 76, 80, 80, 86, 86, 86, 86, 92, 92, 93, 93, 98, 98, 104, 104, 111, 111, 114, 114, 118, 118, 124, 124, 127, 127, 135, 135, 135, 135, 141, 141, 142, 142, 143, 143, 145, 145, 146, 146, 147, 147, 149, 149, 152, 152, 153, 153, 154, 154, 160, 160, 161, 161, 165, 165, 167, 167, 170, 170, 171, 171, 183, 183, 185, 185], "q = (1/2, 1/2, 1/2)": [61, 61, 61, 61, 65, 65, 65, 65, 69, 69, 69, 69, 73, 73, 73, 73, 75, 75, 75, 75, 81, 81, 81, 81, 92, 92, 92, 92, 94, 94, 94, 94, 109, 109, 109, 109, 117, 117, 117, 117, 126, 126, 126, 126, 132, 132, 132, 132, 139, 139, 139, 139, 146, 146, 146, 146, 147, 147, 147, 147, 151, 151, 151, 151, 154, 154, 154, 154, 160, 160, 160, 160, 165, 165, 165, 165, 172, 172, 172, 172, 184, 184, 184, 184], "q = (0, 1/2, 1/2)": [61, 61, 62, 62, 63, 63, 64, 64, 69, 69, 69, 69, 71, 71, 72, 72, 76, 76, 76, 76, 80, 80, 84, 84, 87, 87, 92, 92, 93, 93, 101, 101, 103, 103, 110, 110, 115, 115, 117, 117, 123, 123, 128, 128, 135, 135, 136, 136, 141, 141, 142, 142, 144, 144, 145, 145, 146, 146, 147, 147, 148, 148, 149, 149, 154, 155, 155, 155, 158, 158, 163, 163, 163, 163, 166, 166, 170, 170, 171, 171, 183, 183, 185, 185]}, "dispersion_cm-1": {"(ζ, 0, 0)": {"ζ = 0": [0, 0, 0, 33, 39, 40, 43, 45, 45, 46, 51, 53, 57, 57, 60, 60, 61, 65, 68, 70, 71, 72, 75, 77, 77, 82, 87, 88, 91, 94, 97, 98, 99, 103, 105, 109, 110, 112, 112, 115, 122, 124, 126, 126, 130, 130, 130, 131, 131, 133, 133, 133, 134, 135, 137, 138, 138, 140, 141, 141, 142, 142, 143, 144, 144, 145, 152, 152, 158, 160, 163, 165, 174, 174, 175, 181, 182, 189, 189, 194, 200, 201, 202, 208], "ζ = 1/4*": [12, 14, 23, 33, 37, 39, 42, 44, 45, 48, 50, 52, 55, 59, 59, 60, 64, 66, 68, 69, 71, 72, 75, 77, 78, 83, 85, 86, 91, 93, 95, 95, 99, 101, 104, 108, 110, 111, 114, 118, 123, 125, 126, 127, 129, 130, 131, 131, 132, 132, 133, 133, 135, 136, 136, 138, 139, 140, 141, 141, 142, 143, 144, 144, 145, 146, 153, 155, 159, 161, 163, 164, 171, 172, 174, 175, 188, 189, 189, 194, 202, 202, 204, 208], "ζ = 1/2": [24, 24, 27, 27, 41, 41, 43, 43, 47, 47, 50, 50, 51, 51, 60, 60, 65, 65, 70, 70, 73, 73, 75, 75, 81, 81, 87, 87, 90, 90, 92, 92, 95, 95, 108, 108, 111, 111, 117, 117, 125, 125, 128, 128, 128, 128, 131, 131, 132, 132, 133, 133, 135, 135, 137, 137, 140, 140, 141, 141, 142, 142, 144, 144, 147, 147, 157, 157, 160, 160, 162, 162, 169, 169, 172, 172, 190, 190, 192, 192, 202, 202, 206, 206]}, "(0, ζ, 0)": {"ζ = 0": [0, 0, 0, 33, 39, 40, 43, 45, 45, 46, 51, 53, 57, 57, 60, 60, 61, 65, 68, 70, 71, 72, 75, 77, 77, 82, 87, 88, 91, 93, 96, 97, 98, 99, 105, 109, 110, 111, 112, 115, 122, 124, 126, 126, 130, 130, 131, 131, 131, 133, 133, 134, 135, 137, 137, 138, 138, 140, 141, 141, 142, 142, 143, 144, 145, 151, 152, 158, 159, 160, 163, 165, 174, 174, 175, 181, 182, 189, 189, 197, 199, 200, 202, 208], "ζ = 1/4*": [41, 44, 47, 51, 53, 55, 56, 57, 59, 64, 65, 66, 66, 69, 73, 73, 78, 79, 80, 81, 83, 85, 85, 87, 88, 89, 93, 94, 96, 97, 100, 100, 101, 102, 102, 105, 107, 107, 108, 114, 117, 121, 122, 122, 127, 129, 130, 130, 135, 137, 138, 138, 140, 140, 141, 141, 143, 144, 144, 147, 148, 150, 151, 151, 152, 155, 155, 157, 159, 159, 160, 163, 166, 168, 170, 172, 173, 177, 177, 184, 187, 187, 191, 194], "ζ = 1/2": [60, 60, 61, 61, 64, 64, 65, 65, 68, 68, 69, 69, 72, 72, 73, 73, 75, 75, 76, 76, 80, 80, 86, 86, 86, 86, 92, 92, 93, 93, 98, 98, 104, 104, 111, 111, 114, 114, 118, 118, 124, 124, 127, 127, 135, 135, 135, 135, 141, 141, 142, 142, 143, 143, 145, 145, 146, 146, 147, 147, 149, 149, 152, 152, 153, 153, 154, 154, 160, 160, 161, 161, 165, 165, 167, 167, 170, 170, 171, 171, 183, 183, 185, 185]}, "(0, 0, ζ)": {"ζ = 0": [0, 0, 0, 33, 39, 40, 43, 45, 45, 46, 51, 53, 57, 57, 60, 61, 61, 65, 68, 70, 71, 72, 75, 77, 78, 82, 87, 89, 91, 93, 96, 97, 98, 101, 105, 109, 111, 111, 112, 115, 122, 126, 126, 130, 130, 130, 131, 131, 132, 133, 133, 133, 134, 135, 137, 137, 138, 138, 141, 141, 141, 142, 142, 143, 144, 145, 151, 156, 159, 160, 163, 165, 174, 174, 175, 181, 182, 189, 189, 189, 199, 202, 208, 212], "ζ = 1/4*": [10, 13, 21, 29, 35, 42, 44, 45, 46, 50, 52, 54, 55, 57, 57, 59, 59, 62, 66, 70, 71, 73, 75, 77, 79, 81, 87, 89, 91, 93, 93, 99, 100, 103, 104, 108, 111, 112, 114, 116, 123, 126, 126, 129, 130, 130, 131, 131, 133, 133, 133, 133, 134, 134, 137, 137, 138, 139, 140, 141, 141, 142, 142, 143, 144, 144, 153, 156, 160, 160, 162, 163, 172, 174, 179, 182, 182, 185, 190, 193, 197, 201, 212, 213], "ζ = 1/2": [20, 20, 25, 25, 42, 42, 47, 47, 47, 47, 50, 50, 54, 54, 55, 56, 58, 58, 71, 71, 72, 72, 76, 76, 80, 80, 87, 87, 91, 91, 95, 95, 103, 103, 107, 107, 112, 112, 115, 115, 125, 125, 126, 126, 130, 130, 131, 131, 133, 133, 134, 134, 134, 134, 137, 137, 138, 138, 140, 140, 141, 141, 142, 142, 144, 144, 155, 155, 161, 161, 162, 162, 172, 172, 181, 181, 184, 184, 192, 192, 199, 199, 214, 214]}}, "density_of_states": {"bin_width_cm-1": 20, "percent_of_modes": [0, 2, 8, 15, 13, 11, 15, 19, 10, 6, 1]}, "mean_frequency_cm-1": 117, "mean_frequency_by_element_cm-1": {"Ba": 87, "Gd": 104, "Se": 132}, "debye_temperature_of_the_mean_frequency_K": 225, "widest_gap_cm-1": 0, "zero_point_energy_meV_per_atom": 21.8, "vibrational_free_energy_meV_per_atom": {"50 K": 21, "100 K": 15, "200 K": -11, "298 K": -49, "600 K": -209, "1000 K": -480}, "vibrational_entropy_J_per_K_mol_atoms": {"50 K": 6.1, "100 K": 16.9, "200 K": 32.0, "298 K": 41.5, "600 K": 58.7, "1000 K": 71.4}, "isochoric_heat_capacity_J_per_K_mol_atoms": {"50 K": 11.2, "100 K": 19.5, "200 K": 23.4, "298 K": 24.2, "600 K": 24.8, "1000 K": 24.9}, "isochoric_specific_heat_at_298_K_J_per_g_K": 0.221, "mean_on_site_force_constant_N_per_m": {"Ba": 67, "Gd": 118, "Se": 88}, "rms_displacement_along_one_axis_at_298_K_Å": {"Ba": 0.1, "Gd": 0.092, "Se": 0.096}, "rms_displacement_along_one_axis_at_0_K_Å": {"Ba": 0.04, "Gd": 0.036, "Se": 0.043}, "rms_displacement_by_axis_at_298_K_Å": {"Ba": {"a": 0.103, "b": 0.092, "c": 0.103}, "Gd": {"a": 0.099, "b": 0.086, "c": 0.092}, "Se": {"a": 0.099, "b": 0.091, "c": 0.098}}}, "ground_state": {"method": "r²SCAN+rVV10", "program": "dft", "energy_above_hull_meV_per_atom": 0, "magnetic_order": "ferrimagnetic", "kind_of_order_is_decided_in_this_method": false}, "notes_on_the_results": {"notes": ["The zone's boundary is listed only where a wave doubles the cell. The softest mode there has 42% of its kinetic energy on Gd, 40% on Se and 18% on Ba, and moves the atoms mostly along a.", "The spectrum has no gap wider than 6 cm⁻¹.", "The remaining notes are on the crystal's structure and ground state.", "The magnetic order is undecided, since the lowest states are too close to rank with confidence.", "The gap depends on the order: in r²SCAN+rVV10 and on the same k-points, another state, with opposed spins and no net moment, has a gap that is 0.09 eV wider."]}, "run_times": {"this_property": ["r²SCAN+rVV10 single point, 453 runs (spin-polarised): from 64 s (28 atoms, 32 k-points) to 8.7 min (56 atoms, 16 k-points) on 16 vCPUs, summing to 33 h.", "PBEsol single point (28 atoms, 12 k-points, spin-polarised): 73 s on 4 vCPUs (Intel Xeon).", "PBEsol single point (28 atoms, 60 k-points, spin-polarised): 2.1 min on 16 vCPUs (Intel Xeon).", "PBEsol relaxation (28 atoms, 12 k-points, spin-polarised, 6 steps): 80 s on 16 vCPUs (Intel Xeon).", "PBEsol single point with band energies, 2 runs (28 atoms, 60 k-points, spin-polarised): 2.0 min (bands at 5 k-points) and 4.3 min (bands at 52 k-points) on 16 vCPUs (Intel Xeon).", "PBEsol DFPT permittivity and Born charges with their ground state (28 atoms, 36 k-points, further k-points of its own for the field's response, spin-polarised): 23 min on 16 vCPUs (Intel Xeon).", "phonopy, phonon spectrum and thermal properties from given force constants (28 atoms): 6 s on 4 vCPUs (AMD EPYC).", "phonopy, phonon density of states from given force constants (28 atoms): 3 s on 4 vCPUs (AMD EPYC).", "phonopy, phonon dispersion from given force constants (28 atoms): 2 s on 4 vCPUs (AMD EPYC).", "Together these used 539 vCPU-hours."]}}